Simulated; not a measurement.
{"formula": "CaZnGa6", "space_group": "P4/mmm", "property": "plasma frequency and Fermi velocity", "method": {"name": "r²SCAN", "program": "The DFT code and BoltzTraP2 26.3.1", "known_error": "In our tests on 28 metals, its plasma frequencies missed the measured ones by 13% in the median and were mostly too high, most of all in the magnets Fe and FeSn, at 1.7 and 2.6 times the measured."}, "notes": ["BoltzTraP2 interpolated the bands from 5775 irreducible k-points. The sums over the Fermi surface are at 300 K, without spin–orbit coupling. The plasma frequency is Drude's, unscreened. All electrons are taken to have one mean free path λ, which isn't calculated. Correlations that make electrons heavier are left out."], "values": {"plasma_frequency_eV": 5.47, "rms_fermi_velocity_1e5_m_per_s": 9.79, "resistivity_times_mean_free_path_1e-16_ohm_m2": 17.5, "lowest_plasma_frequency_eV": 3.54, "highest_plasma_frequency_eV": 6.21, "resistivity_times_mean_free_path_along_best_axis_1e-16_ohm_m2": 14.2, "resistivity_times_mean_free_path_along_worst_axis_1e-16_ohm_m2": 32.7}, "structure": {"cell": {"a": 4.481, "c": 7.633}, "sites": [["Ca", "1a", 0, 0, 0], ["Zn", "1b", 0, 0, 0.5], ["Ga", "2h", 0.5, 0.5, 0.1591], ["Ga", "4i", 0, 0.5, 0.3262]], "relaxed_in": "r²SCAN", "starting_structure": "a calculated one from the Alexandria database"}, "ground_state": {"method": "r²SCAN", "program": "dft", "energy_above_hull_meV_per_atom": 19, "magnetic_order": "none"}, "notes_on_the_results": {"notes": ["The plasma frequency is 6.21 eV in the ab plane and 3.54 along c, with a root mean square of 5.47. On their own k-mesh, these sums have 0.23 states per eV and atom at the Fermi level.", "The resistivity times λ is 14.2 × 10⁻¹⁶ Ω m² in the ab plane and 32.7 along c, with a harmonic mean of 17.5."]}, "run_times": {"this_property": ["r²SCAN single point with band energies, 2 runs (8 atoms, 294 k-points): 12 s (bands at 60 k-points) and 19 s (bands at 147 k-points) on 4 vCPUs (AMD EPYC).", "r²SCAN single point with band energies, 10 runs (8 atoms, 294 k-points): from 9 s (bands at 324 k-points) to 48 s (bands at 2,888 k-points) on 16 vCPUs (AMD EPYC), summing to 3.8 min.", "BoltzTraP2, band interpolation and Boltzmann transport, 5 runs (8 atoms, 5 bands): from 10 s (60 irreducible k-points) to 39 s (2,156 irreducible k-points) on 4 vCPUs (Intel Xeon), summing to 86 s.", "BoltzTraP2, band interpolation and Boltzmann transport (8 atoms, 5 bands, 5,775 irreducible k-points): 2.8 min on 32 vCPUs (AMD EPYC).", "Together these used 2.6 vCPU-hours."]}}